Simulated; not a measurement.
{"formula": "Cs3As", "space_group": "P6_3cm", "property": "band gap", "method": {"name": "HSE06, without phonons or spin–orbit coupling, but for the values that name the coupling", "program": "dft"}, "values": {"band_gap_eV": 0.67, "gap_type": "indirect", "valence_top_at": "M", "conduction_bottom_at": "Γ", "least_direct_gap_eV": 0.71, "least_direct_gap_at": "Γ", "band_gap_with_spin_orbit_eV": 0.65}, "structure": {"cell": {"a": 10.652, "c": 11.097}, "sites": [["Cs", "2a", 0, 0, 0], ["Cs", "4b", "1/3", "2/3", 0.1554], ["Cs", "6c", 0.29, 0, 0.2556], ["Cs", "6c", 0.3705, 0, 0.926], ["As", "6c", 0.3271, 0, 0.5894]], "relaxed_in": "r²SCAN+rVV10", "starting_structure": "a measured one from the Crystallography Open Database"}, "ground_state": {"method": "r²SCAN+rVV10", "program": "dft", "energy_above_hull_meV_per_atom": 0, "band_gap_eV": 0.39, "magnetic_order": "none"}, "notes_on_the_results": {"notes": ["The gap with spin–orbit coupling is HSE06's, less the 0.02 eV that the coupling takes from the gap in r²SCAN on this structure."], "on_the_method": {"known_error": "In our tests on 27 semiconductors to which it gave under 1 eV, HSE06 missed the measured gap by 0.2 eV on average."}}, "run_times": {"this_property": ["HSE06 single point with band energies (24 atoms, 2×2×2 k-mesh, bands at 4 k-points): 41 s on 32 vCPUs (AMD EPYC).", "r²SCAN single point (24 atoms, 18 k-points): 66 s on 4 vCPUs (Intel Xeon).", "r²SCAN single point (24 atoms, 4×4×4 k-mesh): 15 s on 16 vCPUs (AMD EPYC).", "r²SCAN single point with band energies, 2 runs (24 atoms, 3×3×3 k-mesh): 20 s (bands at 19 k-points) and 31 s (bands at 40 k-points) on 16 vCPUs (AMD EPYC).", "r²SCAN+SOC single point with band energies (24 atoms, 3×3×3 k-mesh, with a search for the band edges over many further k-points): 2.0 min on 16 vCPUs (AMD EPYC).", "Together these used 76 vCPU-minutes.", "Of these, the runs added for a study of the band edges with spin–orbit coupling (methods run: r²SCAN, r²SCAN+SOC) used 54 vCPU-minutes.", "A calculation may also rest on runs that weren't added for it."]}}